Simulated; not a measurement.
{"formula": "Sc3ZnIn", "space_group": "Cmcm", "property": "a calculation that gave no result", "of": {"calculation": "magnetocrystalline anisotropy", "settings": {"functional": "r2SCAN", "self-consistent": false}}, "method": {"name": "magnetocrystalline anisotropy, for the crystal as relaxed in r²SCAN", "program": "dft"}, "notes": ["The remaining notes are on the crystal's structure and ground state.", "r²SCAN can give a metal moments that are too large, or that the real one lacks, and can choose the wrong order."], "structure": {"cell": {"a": 4.893, "b": 17.934, "c": 4.893}, "sites": [["Sc", "4c", 0, 0.0576, 0.25], ["Sc", "4c", 0, 0.2497, 0.25], ["Sc", "4c", 0, 0.4414, 0.25], ["Zn", "4c", 0, 0.6489, 0.25], ["In", "4c", 0, 0.8477, 0.25]], "relaxed_in": "r²SCAN", "starting_structure": "a calculated one from the Alexandria database"}, "ground_state": {"method": "r²SCAN", "program": "dft", "energy_above_hull_meV_per_atom": 75, "magnetic_order": "ferromagnetic"}, "notes_on_the_results": {"notes": ["The anisotropy is not settled, since the spins' response to spin–orbit coupling could not be solved."]}, "run_times": {"this_calculation": ["r²SCAN single point with force-theorem magnetic anisotropy, stopped by an error (10 atoms, 256 k-points, spin-polarised): 49 s on 16 vCPUs (AMD EPYC)."]}}